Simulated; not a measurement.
{"formula": "KNa2Zn2F7", "space_group": "I4/mmm", "property": "relaxed structure and formation energy", "method": {"name": "r²SCAN", "program": "dft", "known_error": "On oxides and halides in our tests, it missed measured formation enthalpies by 0.07 eV per atom and volumes by 1% on average. Its competing phases and elements may have used any of our builds. Put on one zero, their energies agreed within 0.13 meV per atom in nine of ten, but about one magnetic run in fifty ended in another state."}, "notes": ["A learned potential took the relaxation's first steps, and DFT finished it. No distortion of lower symmetry was looked for, except any that an order of spins or orbitals brings, so the crystal may be unstable against one.", "The hull is built from a list of measured and predicted phases of these elements, in the same method. Most of those were relaxed by a learned potential and then loosely by DFT, which in a few left the potential's cell as it was.", "A label such as F1 counts that element's sites, in the structure's order.", "The formation energy is relative to bcc K, bcc Na, hcp Zn and F₂ molecules.", "Our list of phases has no other structure of this formula, so none was compared.", "The gap of a halide in r²SCAN is typically 25 to 35% too narrow, by our tests."], "values": {"formation_energy_eV_per_atom": -2.786, "energy_above_hull_meV_per_atom": 45, "cohesive_energy_eV_per_atom": 3.79, "band_gap_eV": 4.73, "gap_is_direct": false, "least_direct_gap_eV": 5.95, "density_g_per_cm3": 3.66, "volume_Å3_per_atom": 13.18, "magnetic_order": "none", "dimensions_of_bonding": 3, "is_polar": false, "nearest_neighbours_Å": {"Zn–F": 1.96, "Na–F": 2.17, "K–F": 2.84}, "neighbours": {"K": "12 F (4 at 2.84 and 8 at 2.86 Å) [KF₁₂ cuboctahedron]", "Na": "9 F (1 at 2.17, 4 at 2.57 and 4 at 2.86 Å)", "Zn": "6 F (1 at 1.96, 4 at 2.01 and 1 at 2.05 Å) [ZnF₆ octahedron]", "F1": "2 Zn at 2.05 Å (180° apart) and 4 K at 2.84 Å", "F2": "1 Zn at 1.96 Å and 5 Na (1 at 2.17 and 4 at 2.86 Å)", "F3": "2 Zn at 2.01 Å (179° apart), 2 Na at 2.57 Å and 2 K at 2.86 Å"}, "shortest_distances_of_other_pairs_Å": {"Na–Zn": 3.25, "K–Zn": 3.5, "K–Na": 3.63, "Na–Na": 3.81}, "lowest_mixture_of_other_formulas": [{"formula": "Na2ZnF4", "space_group": "Pbam", "share_of_atoms": 0.583, "formation_energy_eV_per_atom": -2.827, "structure_is_by_analogy": true}, {"formula": "KZnF3", "space_group": "Pm-3m", "share_of_atoms": 0.417, "formation_energy_eV_per_atom": -2.836, "structure_is_from": "the Materials Project"}], "energy_above_that_mixture_meV_per_atom": 45}, "structure": {"cell": {"a": 4.015, "c": 19.618}, "sites": [["K", "2a", 0, 0, 0], ["Na", "4e", 0, 0, 0.1852], ["Zn", "4e", 0, 0, 0.3953], ["F", "2b", 0, 0, 0.5], ["F", "4e", 0, 0, 0.2956], ["F", "8g", 0, 0.5, 0.1036]], "relaxed_in": "r²SCAN", "before_relaxation": {"source": "a calculated one, made by putting other elements into a structure from the Materials Project or the Crystallography Open Database and relaxing it with the learned potential PET-OMat", "space_group": "I4/mmm", "cell": {"a": 4.108, "c": 19.921}, "sites": [["K", "2a", 0, 0, 0], ["Na", "4e", 0, 0, 0.1854], ["Zn", "4e", 0, 0, 0.395], ["F", "2b", 0, 0, 0.5], ["F", "4e", 0, 0, 0.2953], ["F", "8g", 0, 0.5, 0.1042]]}}, "notes_on_the_results": {"notes": ["Through its 9 F, Na shares faces with 4 Na and 4 Zn, edges with 4 Na, and corners with 4 Na and 1 Zn. Through its 6 F, Zn shares faces with 4 Na, and corners with 1 Na and 5 Zn (Zn–F–Zn 179 to 180°). That count leaves out K.", "No moments survive from a start with parallel spins.", "The band gap is indirect, from the zone-boundary point k = (0.5, 0.5, 0.5) to Γ. The least direct gap lies at Γ. Here k is in the reciprocal axes of the conventional cell."]}, "run_times": {"relaxation_and_ground_state": ["The learned potential PET-MAD, first guess at the structure, which DFT may not use (12 atoms): 9 s on 4 vCPUs (AMD EPYC).", "r²SCAN single point, 2 runs (12 atoms): 9 s (64 k-points, spin-polarised) and 9 s (243 k-points) on 4 vCPUs (Intel Xeon).", "r²SCAN relaxation (12 atoms, 64 k-points, 5 steps): 11 s on 4 vCPUs (Intel Xeon).", "r²SCAN single point with band energies, 2 runs (12 atoms, 64 k-points): 5 s (bands at 7 k-points) and 13 s (bands at 55 k-points) on 4 vCPUs (Intel Xeon).", "Together these used 3.7 vCPU-minutes."]}}